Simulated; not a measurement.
{"formula": "KNa5Te3", "space_group": "Cmcm", "property": "Bader charges", "method": {"name": "r²SCAN+rVV10, with Bader's analysis of the density", "program": "our DFT code", "known_error": "In our tests on over 100 crystals, our DFT code's and VASP's mean charges of an element differed by 0.01 e in the median, and by about 0.3 e at most, in perchlorates, where our DFT code's match a calculation with all the electrons."}, "notes": ["A Bader charge is not an oxidation state: in a salt it's usually smaller, and in an alloy it also counts how the atoms share the space.", "Our own script averages the atoms' charges, and gives any maximum of the density on a bond between two like atoms of a non-metal or metalloid to those atoms.", "The values leave out spin–orbit coupling.", "The remaining notes are on the crystal's structure and ground state.", "The gap in r²SCAN+rVV10 is typically 20 to 30% too narrow, by our tests.", "With spin–orbit coupling a gap in r²SCAN+rVV10 is usually too narrow, so it needn't be nearer the real one than the gap without."], "values": {"mean_charges_e": {"K": 0.82, "Na": 0.82, "Te": -1.63}, "mean_basin_volumes_Å3": {"K": 24.7, "Na": 10.9, "Te": 68.2}}, "structure": {"cell": {"a": 5.003, "b": 16.91, "c": 13.866}, "sites": [["K", "4c", 0, 0.1357, 0.25], ["Na", "4a", 0, 0, 0], ["Na", "8f", 0, 0.1934, 0.5662], ["Na", "8f", 0, 0.4556, 0.1373], ["Te", "4c", 0, 0.9168, 0.25], ["Te", "8f", 0, 0.3738, 0.5576]], "relaxed_in": "r²SCAN+rVV10", "starting_structure": "a calculated one from the Alexandria database"}, "ground_state": {"method": "r²SCAN+rVV10", "program": "our DFT code", "energy_above_hull_meV_per_atom": 48, "magnetic_order": "none"}, "notes_on_the_results": {"notes": ["The basins leave out 3% of the cell, where the density is under 0.001 electrons per bohr³."]}, "run_times": {"this_property": ["Our DFT code, r²SCAN+rVV10 single point with Bader charges (18 atoms, 80 k-points): 28 s on 16 vCPUs (Intel Xeon)."]}}